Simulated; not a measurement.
{"formula": "NaBr", "space_group": "Fm-3m", "property": "sound speeds, the Debye temperature, and rough estimates of the thermal conductivity", "method": {"name": "Christoffel's equation for sound, starting from the crystal as relaxed in vdW-DF3-opt2", "program": "VASP 6.6.1", "run_in": "vdW-DF3-opt2", "by_quantity": ["Debye temperature, longitudinal speed of sound, transverse speed of sound: vdW-DF3-opt2, from the elastic constants"], "in_general": "The elastic constants, from strained cells in the ground state's own method, give the speeds and the Debye temperature. Cahill's model gives the conductivity of a glass, and Slack's formula a rough one for the crystal, with no scattering calculated and the anharmonicity guessed from Poisson's ratio. In our test on 51 measured crystals, with r²SCAN's elastic constants, Slack's was typically off by a factor of 2.6, either way. The ground state's own program gives the stresses. Our own scripts fit the elastic constants to them, and apply the published formulas."}, "values": {"longitudinal_sound_speed_of_a_polycrystal_in_km/s": 3.51, "shear_sound_speed_of_a_polycrystal_in_km/s": 2.02, "Debye_mean_of_the_sound_speeds_in_km/s": 2.22, "highest_sound_speed_in_any_direction_in_km/s": 3.89, "lowest_sound_speed_in_any_direction_in_km/s": 1.76, "acoustic_impedance_of_a_polycrystal_in_MRayl": 11.6, "Debye_temperature_from_the_elastic_constants_in_K": 223, "least_lattice_thermal_conductivity_at_300_K_by_Cahill's_model_in_W/(m_K)": 0.46, "lattice_thermal_conductivity_at_300_K_by_Slack's_formula_in_W/(m_K)": 5.0}, "structure": {"cell": {"a": 5.921}, "sites": [["Na", "4a", 0, 0, 0], ["Br", "4b", 0.5, 0.5, 0.5]], "relaxed_in": "vdW-DF3-opt2", "starting_structure": "a measured one from the Crystallography Open Database"}, "notes_on_the_results": {"notes": ["Sound, from the elastic constants by VASP's vdW-DF3-opt2: in a polycrystal 3.51 km/s lengthwise and 2.02 in shear, from a bulk modulus of 22.7 GPa, a shear modulus of 13.4 GPa and a density of 3.29 g/cm³. Its acoustic impedance is 11.6 MRayl.", "The three waves' speeds in km/s are 3.89, 1.76 and 1.76 along a. Over all directions they range from 1.76 to 3.89.", "Debye temperature: 223 K, from a mean speed of 2.22 km/s, which is over the single crystal's directions and weights the slowest waves most.", "Cahill's model gives 0.46 W/(m K) at 300 K for the conductivity that its lattice would have as a glass, which is roughly the least that it could have.", "Slack's formula gives 5 W/(m K) at 300 K, for 2 atoms in the primitive cell and a Grüneisen parameter of 1.51, which is only guessed from Poisson's ratio, 0.25. No scattering of phonons was calculated."]}, "run_times": {"this_calculation": ["The learned potential PET-OMat, finite-difference Hessian to precondition DFT's relaxation, 2 runs (2 atoms): 1 s each on 4 vCPUs (AMD EPYC).", "VASP, vdW-DF3-opt2 relaxation in a fixed cell for the elastic constants, 2 runs (2 atoms, 7×7×7 k-mesh, 1 step): 16 to 17 s each on 16 vCPUs.", "Together these used 8.9 vCPU-minutes."]}}